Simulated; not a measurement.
{"formula": "Au7P10I", "space_group": "P-62m", "property": "effective masses", "method": {"name": "r²SCAN without spin–orbit coupling or phonons, as the bare bands' conductivity masses, averaged over each edge's carriers at 300 K", "program": "The DFT code and BoltzTraP2 26.3.1", "known_error": "In our tests against HSE06 with spin–orbit coupling, r²SCAN's mean masses were 8% off for the electrons of 12 semiconductors and 13% off for the holes of nine, which were mostly too light."}, "notes": ["A carrier's mass is the harmonic mean over directions.", "The distance to the next band is the least at one k-point, among the states within 0.1 eV of the edge.", "Spin–orbit coupling on its heavy atoms can change the masses markedly.", "The remaining notes are on the crystal's structure and ground state.", "A real form can lie above another if it is made at high pressure or temperature. DFT can also misrank two forms, as r²SCAN puts rutile above anatase, and hcp Co above bcc."], "caution": "The crystal's structure or ground state is in some doubt; see the notes after the results.", "values": {"electron_mass_mₑ": 0.21, "electron_masses_by_direction_mₑ": {"in the ab plane": 0.25, "along c": 0.17}, "electron_density_of_states_mass_mₑ": 0.47, "effective_density_of_conduction_states_at_300_K_per_cm3": 8.2e+18, "conduction_bottom_at": "M", "distance_to_the_next_conduction_band_eV": 1.13, "hole_mass_mₑ": 0.63, "hole_masses_by_direction_mₑ": {"in the ab plane": 0.48, "along c": 1.6}, "hole_density_of_states_mass_mₑ": 1.8, "effective_density_of_valence_states_at_300_K_per_cm3": 6.2e+19, "valence_top_at": "L", "distance_to_the_next_valence_band_eV": 0.29}, "structure": {"cell": {"a": 6.224, "c": 11.288}, "sites": [["Au", "2c", "1/3", "2/3", 0], ["Au", "2e", 0, 0, 0.2711], ["Au", "3g", 0.448, 0, 0.5], ["P", "4h", "1/3", "2/3", 0.2058], ["P", "6i", 0.3749, 0, 0.2967], ["I", "1a", 0, 0, 0]], "relaxed_in": "r²SCAN", "starting_structure": "a calculated one from the Materials Project"}, "ground_state": {"method": "r²SCAN", "program": "dft", "energy_above_hull_meV_per_atom": 15, "magnetic_order": "none"}, "notes_on_the_results": {"notes": ["The remaining notes are on the crystal's structure and ground state.", "The crystal lies 15 meV per atom above another structure of this formula, a measured one (COD 2105398) in space group P-31m.", "In our tests on compounds of Rh, Ir, Pd, Pt or Au with oxygen or a halogen, so narrow a gap in r²SCAN was typically 45 to 65% narrower than HSE06's, which may itself be too wide."]}, "run_times": {"this_property": ["r²SCAN single point with band energies (18 atoms, 75 k-points, bands at 24 k-points): 32 s on 4 vCPUs (AMD EPYC).", "r²SCAN single point with band energies, 5 runs (18 atoms, 75 k-points): from 23 s (bands at 80 k-points) to 60 s (bands at 320 k-points) on 16 vCPUs (AMD EPYC), summing to 3.2 min.", "BoltzTraP2, band interpolation and Boltzmann transport (18 atoms, 6 bands, 440 irreducible k-points): 14 s on 4 vCPUs (Intel Xeon).", "Together these used 54 vCPU-minutes."]}}